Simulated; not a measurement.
{"formula": "Fr3H2F", "space_group": "Immm", "property": "spin–orbit splittings at the band edges", "method": {"name": "r²SCAN with spin–orbit coupling", "program": "dft", "known_error": "In our tests on 11 semiconductors with no atom heavier than tellurium, r²SCAN's split-off energies were typically 5% under the measured ones (in Carrier and Wei, arXiv:cond-mat/0403409), while its gaps are usually too narrow, and its spin splittings have had only one test against measurement (Sakano et al., arXiv:1205.3005)."}, "notes": ["The bands, and so the gap, were made self-consistent with spin–orbit coupling, with no atom moved.", "The crystal has an inversion, which with time reversal keeps every level twofold, so no band's spins are split.", "Coordinates of k are in the reciprocal axes of the conventional cell.", "The remaining notes are on the crystal's structure and ground state.", "Nearly all the compounds of Fr from which the hull is built are copies of like elements' compounds, so a missing competing phase is likelier than usual.", "The gap in r²SCAN+rVV10 is typically 20 to 30% too narrow, by our tests."], "structure": {"cell": {"a": 4.415, "b": 6.27, "c": 13.389}, "sites": [["Fr", "2a", 0, 0, 0], ["Fr", "4i", 0, 0, 0.3416], ["H", "4j", 0.5, 0, 0.1683], ["F", "2d", 0.5, 0, 0.5]], "relaxed_in": "r²SCAN+rVV10", "starting_structure": "a guess, made by putting other elements into another crystal's structure, with its cell estimated from like compounds, by learned potentials and a fit to DFT's volumes"}, "values": {"r²SCAN_gap_without_the_coupling_eV": 2.8, "r²SCAN_gap_with_the_coupling_eV": 2.79, "valence_top_at": "zone-boundary point k = (0.5, 0.5, 0.5)", "conduction_bottom_at": "zone-boundary point k = (0, 0.5, 0.5)", "valence_spin_splitting_meV": 0, "valence_spin_splitting_coefficient_α_eV_Å": 0, "conduction_spin_splitting_meV": 0, "conduction_spin_splitting_coefficient_α_eV_Å": 0}, "ground_state": {"method": "r²SCAN+rVV10", "program": "dft", "energy_above_hull_meV_per_atom": 3, "magnetic_order": "none"}, "notes_on_the_results": {"notes": ["Without the coupling, neither edge is a threefold level that lies clear of the other bands, so no split-off energy is given."]}, "run_times": {"this_property": ["r²SCAN single point, 2 runs (6 atoms): 6 s (48 k-points) and 10 s (192 k-points) on 4 vCPUs (Intel Xeon).", "r²SCAN single point with band energies, 2 runs (6 atoms, 48 k-points): 10 s (bands at 78 k-points) and 21 s (bands at 30 k-points) on 4 vCPUs (Intel Xeon).", "r²SCAN+SOC single point with band energies (6 atoms, 48 k-points, with a search for the band edges over many further k-points): 81 s on 16 vCPUs (Intel Xeon).", "Together these used 25 vCPU-minutes."]}}